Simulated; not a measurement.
{"formula": "ScCrO3", "space_group": "P2_13", "property": "magnetic ordering temperature, exchange couplings and magnons", "method": {"name": "r²SCAN+U (U = 1 eV on Cr) fit to collinear orders' energies, with a classical Monte Carlo", "program": "The DFT code and UppASD 6.0.2", "known_error": "On oxides and fluorides with a U it was mostly too low, and came within a quarter of the measured ordering temperature for 7 of 9 in our first test but only 1 of 11 in a second, where it gave 0.1 to 2 times the measured one, and it was far too high for a ferromagnetic iodide."}, "notes": ["These values belong to the calculated collinear order, which may well not be the real one, and another order would have others.", "The couplings are from the energies of collinear orders, with the relaxed crystal held. 12 runs were made, in cells of up to 40 atoms. The k-meshes have 24 to 54 points.", "The model leaves out anisotropy, which can hold a collinear order against a small gain.", "The Curie–Weiss temperature is much rougher than an ordering temperature, and can have the wrong sign where couplings compete.", "A coupling's neighbours are the number of such pairs that an atom of its first site has, on average.", "With the same couplings, quantum spins S would have mean-field and Curie–Weiss temperatures (S + 1)/S times as large as these classical ones.", "With a U the couplings and magnons may still be too strong. Classical spins order too low, which can hide that in the temperature.", "The remaining notes are on the crystal's structure and ground state.", "In our tests on oxides, the gap in r²SCAN with a U missed measured ones by 0.5 eV on average, and was about as often too wide as too narrow.", "r²SCAN+U can choose the wrong magnetic order, or give one to a crystal that really has none."], "caution": "Some of these results are doubtful; see the notes after them.", "values": {"neel_temperature_K": null, "mean_field_temperature_K": null, "curie_weiss_temperature_K": -24, "model_keeps_the_order": false, "magnon_bandwidth_meV": null, "mean_spins_with_what_they_induce_μB": {"Cr": 3.0}, "chief_couplings": [{"pair": "Cr–Cr", "distance_Å": 3.71, "neighbours": 6, "spins": "67% opposed", "J_meV": -1.04}, {"pair": "Cr–Cr", "distance_Å": 5.21, "neighbours": 6, "spins": "67% opposed", "J_meV": -0.09}, {"pair": "Cr–Cr", "distance_Å": 6.0, "neighbours": 6, "spins": "parallel", "J_meV": 0.05}, {"pair": "Cr–Cr", "distance_Å": 6.03, "neighbours": 6, "spins": "67% opposed", "J_meV": 0.05}]}, "structure": {"cell": {"a": 6}, "sites": [["Sc", "4a", 0.368, 0.368, 0.368], ["Cr", "4a", 0.0929, 0.0929, 0.0929], ["O", "12b", 0.0211, 0.277, 0.3625]], "relaxed_in": "r²SCAN+U (U = 1 eV on Cr)", "starting_structure": "a calculated one from the Alexandria database"}, "ground_state": {"method": "r²SCAN+U", "program": "dft", "energy_above_hull_meV_per_atom": 87, "magnetic_order": "antiferromagnetic"}, "notes_on_the_results": {"notes": ["They are fitted to E = −Σ J e·e over pairs of unit vectors, so a positive J favours parallel spins. There are 5 couplings, out to 7.1 Å, which take in those of longer bonds. Of the couplings, 1 is too small to tell from none, and taken as none. The fit misses the energies by 0.01 meV per spin, where those energies span 4.3 meV per spin.", "All of one atom's couplings add up to: Cr +2.44 meV. In such a sum each counts as positive where it favours this order. In the model, parallel spins lie 4.3 meV per spin above this order, with the structure held.", "Cooled in UppASD, the model ends in a spiral or canted state, 0.42 meV per spin below this order. That gain is 25.6% of the cooled state's energy. In that state the Cr–Cr pairs at 3.71 Å that are parallel in this order have a mean cosine of −0.61, and the Cr–Cr pairs at 3.71 Å that are opposed in this order have a mean cosine of −0.44.", "In a classical Monte Carlo (UppASD) the cooled state orders at 3.4 K, against 13 K in mean field. Since that state isn't the collinear order that was calculated, neither of its temperatures is given as a value. Many other orders have almost the same energy, and the order in which the simulated sample began may only be frozen in, so the Monte Carlo's figure is an upper bound.", "The remaining notes are on the crystal's structure and ground state.", "Another structure of this formula, one from the Materials Project in space group Pnma, lies 63 meV per atom below the crystal."]}, "run_times": {"this_property": ["r²SCAN+U single point, 3 runs (spin-polarised): from 12 s to 22 s (both of those: 20 atoms, 54 k-points) on 4 vCPUs (AMD EPYC), summing to 51 s.", "r²SCAN+U single point, 9 runs (40 atoms, spin-polarised): from 13 s (3×3×3 k-mesh) to 23 s (24 k-points) on 16 vCPUs, summing to 2.8 min.", "UppASD, classical Heisenberg Monte Carlo temperature scan with the model's ground state (4 spins and 48 couplings per cell, supercells of some thousands of spins): 19 s on 16 vCPUs (Intel Xeon).", "Together these used 53 vCPU-minutes."]}}